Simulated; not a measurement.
{"formula": "MgNiCu4Zn2", "space_group": "P4/mmm", "property": "relaxed structure and formation energy", "method": {"name": "r²SCAN", "program": "dft", "known_error": "On alloys and other crystals with few anions or none in our tests, it missed measured formation enthalpies by 0.05 eV per atom and volumes by 1.5% on average. Its competing phases and elements may have used any of our builds. Put on one zero, their energies agreed within 0.13 meV per atom in nine of ten, but about one magnetic run in fifty ended in another state."}, "notes": ["The hull is built from a list of measured and predicted phases of these elements, in the same method. Most of those were relaxed by a learned potential and then loosely by DFT, which in a few left the potential's cell as it was.", "In our tests the cohesive energies of 22 transition metals missed by 0.4 eV per atom on average, and a compound carries its elements' errors in proportion.", "The states at the Fermi level are averaged over about 0.1 eV.", "A label such as Zn1 counts that element's sites, in the structure's order.", "The formation energy is relative to hcp Mg, ferromagnetic fcc Ni, fcc Cu and hcp Zn.", "Our list of phases has no other structure of this formula, so none was compared."], "caution": "Some of these results are doubtful; see the notes after them.", "values": {"formation_energy_eV_per_atom": -0.064, "energy_above_hull_meV_per_atom": 84, "cohesive_energy_eV_per_atom": 3.17, "band_gap_eV": 0.0, "states_at_fermi_level_per_eV_per_atom": 0.37, "unenhanced_sommerfeld_coefficient_mJ_per_K2_per_mol_of_atoms": 0.88, "density_g_per_cm3": 7.77, "volume_Å3_per_atom": 12.51, "magnetic_order": "none", "dimensions_of_bonding": 3, "is_polar": false, "nearest_neighbours_Å": {"Cu–Zn": 2.51, "Ni–Cu": 2.51, "Mg–Cu": 2.64}, "neighbours": {"Mg": "8 Cu at 2.64 Å and 4 Zn at 2.69 Å [cuboctahedron]", "Ni": "8 Cu at 2.51 Å and 4 Zn at 2.69 Å [cuboctahedron]", "Cu": "2 Ni at 2.51 Å, 4 Zn (2 at 2.51 and 2 at 2.64 Å), 2 Mg at 2.64 Å and 4 Cu at 2.69 Å [cuboctahedron]", "Zn1": "8 Cu at 2.51 Å and 4 Ni at 2.69 Å [cuboctahedron]", "Zn2": "8 Cu at 2.64 Å and 4 Mg at 2.69 Å [cuboctahedron]"}, "shortest_distances_of_other_pairs_Å": {"Mg–Mg": 3.8, "Ni–Ni": 3.8, "Zn–Zn": 3.8}, "lowest_mixture_of_other_formulas": [{"formula": "Cu3Zn", "space_group": "Pm-3m", "share_of_atoms": 0.375, "formation_energy_eV_per_atom": -0.076, "structure_is_by_analogy": true}, {"formula": "NiZn", "space_group": "P4/mmm", "share_of_atoms": 0.25, "formation_energy_eV_per_atom": -0.254, "structure_is_from": "the Materials Project"}, {"formula": "MgCu2", "space_group": "Fd-3m", "share_of_atoms": 0.188, "formation_energy_eV_per_atom": -0.126, "structure_is_from": "the Materials Project"}, {"formula": "Mg2Cu3Zn", "space_group": "P6_3/mmc", "share_of_atoms": 0.188, "formation_energy_eV_per_atom": -0.173, "structure_is_from": "Alexandria"}], "energy_above_that_mixture_meV_per_atom": 84}, "structure": {"cell": {"a": 3.802, "c": 6.924}, "sites": [["Mg", "1a", 0, 0, 0], ["Ni", "1d", 0.5, 0.5, 0.5], ["Cu", "4i", 0, 0.5, 0.2641], ["Zn", "1b", 0, 0, 0.5], ["Zn", "1c", 0.5, 0.5, 0]], "relaxed_in": "r²SCAN", "before_relaxation": {"source": "a calculated one from the Open Quantum Materials Database", "space_group": "P4/mmm", "cell": {"a": 4.143, "c": 5.967}, "sites": [["Mg", "1a", 0, 0, 0], ["Ni", "1d", 0.5, 0.5, 0.5], ["Cu", "4i", 0, 0.5, 0.2642], ["Zn", "1b", 0, 0, 0.5], ["Zn", "1c", 0.5, 0.5, 0]]}}, "notes_on_the_results": {"notes": ["DFT reaches this structure both by itself and after a learned potential has taken the relaxation's first steps. No distortion of lower symmetry was looked for, except any that an order of spins or orbitals brings, so the crystal may be unstable against one.", "The crystal's relaxation moved far from the starting structure.", "No lower state came from starting with parallel or opposed spins."]}, "run_times": {"relaxation_and_ground_state": ["The learned potential PET-OMat, first guess at the structure, which DFT may not use (8 atoms): 8 s on 4 vCPUs (AMD EPYC).", "r²SCAN single point, 13 runs: from 4 s (8 atoms, 392 k-points, light settings) to 44 s (16 atoms, 196 k-points, spin-polarised, light settings) on 4 vCPUs, summing to 3.7 min.", "r²SCAN single point (16 atoms, 192 k-points, spin-polarised, light settings): 10 s on 16 vCPUs (AMD EPYC).", "r²SCAN relaxation, 5 runs (8 atoms): from 19 s (384 k-points, 5 steps) to 32 s (392 k-points, 10 steps) on 4 vCPUs (Intel Xeon), summing to 2.2 min.", "r²SCAN single point with band energies (8 atoms, 400 k-points, bands at 209 k-points): 25 s on 4 vCPUs (Intel Xeon).", "Together these used 28 vCPU-minutes."]}}